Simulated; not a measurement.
{"formula": "La8SiTe4S3", "space_group": "R-3m", "property": "Bader charges", "method": {"name": "r²SCAN+rVV10, with Bader's analysis of the density", "program": "our DFT code", "known_error": "In our tests on over 100 crystals, our DFT code's and VASP's mean charges of an element differed by 0.01 e in the median, and by about 0.3 e at most, in perchlorates, where our DFT code's match a calculation with all the electrons."}, "notes": ["A Bader charge is not an oxidation state: in a salt it's usually smaller, and in an alloy it also counts how the atoms share the space.", "Our own script averages the atoms' charges, and gives any maximum of the density on a bond between two like atoms of a non-metal or metalloid to those atoms.", "Electrons between the atoms, as in an electride, count as an atom's unless the density has a maximum there.", "The values leave out spin–orbit coupling."], "structure": {"cell": {"a": 8.665, "c": 22.175}, "sites": [["La", "6c", 0, 0, 0.2622], ["La", "18h", 0.1666, 0.8334, 0.5946], ["Si", "3a", 0, 0, 0], ["Te", "3b", 0, 0, 0.5], ["Te", "9d", 0.5, 0, 0.5], ["S", "9e", 0.5, 0, 0]], "relaxed_in": "r²SCAN+rVV10", "starting_structure": "a calculated one from the Alexandria database"}, "values": {"mean_charges_e": {"La": 1.53, "Si": -2.01, "Te": -1.35, "S": -1.6}, "mean_basin_volumes_Å3": {"La": 23.9, "Si": 35.0, "Te": 41.6, "S": 29.3}}, "ground_state": {"method": "r²SCAN+rVV10", "program": "our DFT code", "energy_above_hull_meV_per_atom": 13, "magnetic_order": "none"}, "run_times": {"this_property": ["Our DFT code, r²SCAN+rVV10 single point with Bader charges (16 atoms, 448 k-points): 31 s on 16 vCPUs (AMD EPYC)."]}}